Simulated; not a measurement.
{"formula": "Pd3Cu4Au", "space_group": "P4/mmm", "property": "Bader charges", "method": {"name": "r²SCAN, with Bader's analysis of the density", "program": "our DFT code", "known_error": "In our tests on over 100 crystals, our DFT code's and VASP's mean charges of an element differed by 0.01 e in the median, and by about 0.3 e at most, in perchlorates, where our DFT code's match a calculation with all the electrons."}, "notes": ["Sites are numbered by element in the order of the structure's list, and are given only where an element's atoms differ by 0.05 e or more.", "A Bader charge is not an oxidation state: in a salt it's usually smaller, and in an alloy it also counts how the atoms share the space.", "Our own script averages the atoms' charges, and gives any maximum of the density on a bond between two like atoms of a non-metal or metalloid to those atoms.", "Electrons between the atoms, as in an electride, count as an atom's unless the density has a maximum there.", "The values leave out spin–orbit coupling."], "structure": {"cell": {"a": 3.023, "c": 11.834}, "sites": [["Pd", "1a", 0, 0, 0], ["Pd", "2g", 0, 0, 0.2464], ["Cu", "2h", 0.5, 0.5, 0.1225], ["Cu", "2h", 0.5, 0.5, 0.368], ["Au", "1b", 0, 0, 0.5]], "relaxed_in": "r²SCAN", "starting_structure": "a calculated one from the Alexandria database"}, "values": {"mean_charges_e": {"Pd": -0.26, "Cu": 0.28, "Au": -0.34}, "charges_of_unlike_sites_e": {"Cu1": 0.25, "Cu2": 0.31}, "mean_basin_volumes_Å3": {"Pd": 15.7, "Cu": 10.8, "Au": 17.8}}, "ground_state": {"method": "r²SCAN", "program": "our DFT code", "energy_above_hull_meV_per_atom": 14, "magnetic_order": "none"}, "run_times": {"this_property": ["Our DFT code, r²SCAN single point with Bader charges (8 atoms, 768 k-points): 26 s on 4 vCPUs (AMD EPYC)."]}}